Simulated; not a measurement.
{"formula": "V3AsN", "space_group": "Cmcm", "property": "orbital make-up of the electronic states", "method": {"name": "r²SCAN, with Löwdin's projections of the states", "program": "our DFT code", "known_error": "In our tests on 61 crystals, our DFT code and VASP agreed within 0.05 eV on a centre and 1 point on a share nine times in ten, but another choice of orbitals often changes a share by 10 to 60% of itself, and typically moves a centre by 0.1 eV, or by 0.3 for an early metal's d and 0.7 for a metal's p."}, "notes": ["Our DFT code projects the states on free atoms' orbitals, made orthogonal by Löwdin's method, and our own script averages over energy, so counts and shares are approximate.", "A shell's centre is the mean energy of the middle 80% of its filled states, over all its element's atoms, and its marks are the means around their 10% and 90% points. Its count includes its share of the bonds, so a formally empty shell has one too.", "What a shell has below the lowest energy that is counted, as in the 2s bands of N, O and F, is left out, so its count can be short.", "Energies are from the Fermi level, and states are counted down to −12 eV, or −17 for As 4s. A shell may have gaps between its marks, so its centre is a mean and needn't be a level. Weight in a distant band can pull a mark far out, and the centre too.", "Densities of states are of both spins, and are converged to about 5%, except beside narrow peaks and in dips. Those at the Fermi level are averaged over about 0.1 eV, so beside a steep edge they take in its tail.", "The rest of the states lies in shells that aren't named, such as most elements' outer s, or in no orbital, as between the atoms. Most metals' empty p shells aren't projected on, so their neighbours' counts and shares take in part of that weight.", "The remaining notes are on the crystal's structure and ground state.", "r²SCAN can give a metal moments that are too large, or that the real one lacks, and can choose the wrong order."], "structure": {"cell": {"a": 3.239, "b": 9.996, "c": 7.494}, "sites": [["V", "4c", 0, 0.0435, 0.25], ["V", "8f", 0, 0.3799, 0.0519], ["As", "4c", 0, 0.7412, 0.25], ["N", "4a", 0, 0, 0]], "relaxed_in": "r²SCAN", "starting_structure": "a calculated one from the Materials Project"}, "values": {"filled_shells": {"V 3d": {"electrons_per_atom": 3.8, "centre_eV": -2.34, "lower_mark_eV": -6.0, "upper_mark_eV": -0.4}, "As 4s": {"electrons_per_atom": 1.6, "centre_eV": -12.55, "lower_mark_eV": -13.3, "upper_mark_eV": -9.6}, "As 4p": {"electrons_per_atom": 3.8, "centre_eV": -4.64, "lower_mark_eV": -6.7, "upper_mark_eV": -2.3}, "N 2p": {"electrons_per_atom": 4.1, "centre_eV": -6.16, "lower_mark_eV": -7.3, "upper_mark_eV": -4.2}}, "states_at_the_fermi_level_per_eV_per_atom": 0.6, "mean_states_per_eV_per_atom_in_ranges_from_the_fermi_level": {"−1.5 to 0 eV": 0.61, "−0.3 to 0 eV": 0.61, "0 to 0.3 eV": 0.74, "0 to 1.5 eV": 0.95}, "shares_at_the_fermi_level_percent": {"V 3d": 91, "As 4p": 3, "N 2p": 2, "the rest": 3}, "states_at_the_fermi_level_per_eV_per_atom_of_its_element": {"V 3d": 0.91, "As 4s": 0.008, "As 4p": 0.098, "N 2p": 0.061}}, "ground_state": {"method": "r²SCAN", "program": "our DFT code", "energy_above_hull_meV_per_atom": 61, "magnetic_order": "antiferromagnetic"}, "notes_on_the_results": {"notes": ["Within 1.5 eV of the Fermi level the density of states, per eV and atom and averaged over about 0.1 eV, is highest (1.28) at the upper end of that range. Within 1.5 eV of the Fermi level it is lowest (0.45) at −0.95 eV."]}, "run_times": {"this_property": ["Our DFT code, r²SCAN single point with density of states (10 atoms, 720 k-points, 3,969-point k-mesh for the density of states, spin-polarised): 2.5 min on 16 vCPUs (AMD EPYC)."]}}